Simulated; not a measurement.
{"step": "(Cp)* → cyclo[CCHCHCHCH]* + H*", "covered_by": "Al*, 12 in the cell, or 12.8 a nm²", "abbreviations": {"Cp": "cyclopentadienyl, C5H5"}, "face": "NiAl(110)", "about": "Part of a network of reactions for the thermal atomic layer deposition of NiAl on itself. The slab was cut from the crystal at rev-vdW-DF2's lattice (a = 2.881 Å), and is 6.2 Å thick, with its lowest 50% of atoms held and Al and Ni outermost. In rev-vdW-DF2 it had the lowest surface energy of 8 endings of 5 low-index faces that aren't polar, each in its smallest cell, at chemical potentials midway between those of the film's equilibria with its two neighbouring solids. In rev-vdW-DF2's tests of this slab with Cl, CO and an adatom, a finer k-mesh than the energies' moved an energy of adsorption by up to 0.02 eV (1.2%), a wider cell (where the site was the same) by 0.01 eV (1.1%), and more held layers by 0.04 eV (2.9%), where the percentages are of those energies' mean size.", "method": "Plane-wave PAW DFT in our DFT code. rev-vdW-DF2 made the structures and vibrations, from starts that learned potentials proposed, and r²SCAN+rVV10, optB88-vdW and RPBE are single points on those structures. optB88-vdW is close kin to rev-vdW-DF2, so their agreement shows little. RPBE has no dispersion, so it binds large fragments too weakly, to the slab and to each other. A star marks what is adsorbed. Energies are electronic, with no zero-point energy unless they say so. PET-MAD ran with D3 dispersion. The slab is Al32Ni32, with its lowest 32 atoms held, in a cell of 0.94 nm² by 27.5 Å, with a dipole correction. Its k-mesh is 2×2 shifted for structures and 3×3 for energies, which are extrapolated from a Gaussian smearing of 0.2 eV. Each energy had a search for lower electronic states. rev-vdW-DF2's also tested for a magnet, and the other methods have spin only where it found one. In a bond or a structure the slab's atoms are marked (s) and the layer's (l), and z is from the slab's highest atom under the layer alone. Atoms count as bonded within 1.22 times the sum of their covalent radii plus 0.1 Å, and hollows of different stacking aren't told apart. Wavenumbers are with the slab held still, so by the reduced mass the stretch of a bond to one of its atoms is too low, by up to about half where that atom is much the lighter. The layer is held still too, so the stretch of a heavy atom's bond to one of its light atoms can be several times too low. The layer serves as the surface. Its atoms stay near their places in the lowest arrangement found in which all touch the slab, and none of the slab's moves by over about 1.8 Å. Each energy is taken against that layer alone. Whatever the equation names is added to the whole layer. Whether such a layer would form, or last at a process's temperature, isn't tested here. Each reactant and product is at its lowest found, in a cell of its own with the whole layer.", "the_layer_alone_in_rev-vdW-DF2": {"copies_by_their_bonds": {"Al to 2 Al and 2 Ni": 8, "Al to 2 Al": 4}, "contacts_of_bonding_length_between_copies": {"Al–Al": 24}}, "search": "The learned potential PET-MAD began 18 scans and 40 guesses with the bonds half made, and refined the lowest. DFT tried 3 of its lowest paths, and a lower one may exist. Moves between sites are taken to be faster than the step.", "known_errors": ["Against 15 barriers of small molecules on Ru, Rh, Ir and NiAl, derived from measurements (three are those of functionals that match molecular beams, one of them RPBE), the mean absolute error was 0.41 eV (46% of the mean size) in rev-vdW-DF2, 0.50 (55%) in r²SCAN+rVV10, 0.35 (39%) in optB88-vdW and 0.16 (18%) in RPBE. On average rev-vdW-DF2 put the 7 from the gas 0.56 eV (77%) too low, the 5 splittings on the surface 0.29 eV (31%) too low and the 3 recombinations 0.28 eV (22%) too high. In rev-vdW-DF2, 29 differences between them of over 0.2 eV (0.87 on average) were 58% off, and 86% had the right sign. So rev-vdW-DF2 missed our pass mark (0.2 eV and 25%, with differences under 50% off and 85% right in sign). RPBE met it. Trends between faces are barely tested. No measured case had a halogen, a precursor or a large ligand, or was on Mo or a silicide.", "That check is of clean faces. Among spectators only two values were checked, water's binding among O on Ru and CO's barrier to burning among O on Rh (with 0.44 of a layer, against the measured 0.5), and the mean absolute error was 0.18 eV (20% of the mean size) in rev-vdW-DF2, 0.33 (37%) in r²SCAN+rVV10, 0.18 (21%) in optB88-vdW and 0.27 (30%) in RPBE. These are too few for a pass.", "A lower arrangement may exist. A fragment that is no step's reactant has seldom had such a start.", "Of 161 random states and tops on covered faces, a search twice as long from another seed found one lower by over 0.1 eV for 29 (18%), by 1.12 eV at most, and only a higher one for 25. It found one for 1 of the 2 that had none.", "In 14 random cases with no spin in the narrower cells, VASP's r²SCAN+rVV10 gave the saddles' heights over their two ends within 0.008 eV of this program's on average (1.0% of their mean size), and 0.04 eV at worst."], "outcome": "The top is a saddle that was converged on DFT's forces, with a negative curvature along its mode. DFT relaxations from its two sides gave the structures before and after it. Those could stop at 0.05 eV/Å, so either may be a shelf and no true minimum.", "top_above_the_reactants_eV": {"covered": {"rev-vdW-DF2": 1.63, "r²SCAN+rVV10": 1.72, "optB88-vdW": 1.63, "RPBE": 1.93, "range": "0.30 eV, 17% of their mean size (0.09 eV without RPBE)"}, "clean": {"rev-vdW-DF2": 1.06, "r²SCAN+rVV10": 1.13, "optB88-vdW": 1.0, "RPBE": 0.89}}, "top_above_the_products_eV": {"covered": {"rev-vdW-DF2": 1.12, "r²SCAN+rVV10": 1.27, "optB88-vdW": 1.15, "RPBE": 1.02, "range": "0.25 eV, 22% of their mean size (0.15 eV without RPBE)"}, "clean": {"rev-vdW-DF2": 0.75, "r²SCAN+rVV10": 0.82, "optB88-vdW": 0.72, "RPBE": 0.54}}, "reaction_energy_eV": {"covered": {"rev-vdW-DF2": 0.51, "r²SCAN+rVV10": 0.45, "optB88-vdW": 0.48, "RPBE": 0.92, "range": "0.47 eV, 80% of their mean size (0.06 eV without RPBE)", "signs": "agree"}, "clean": {"rev-vdW-DF2": 0.32, "r²SCAN+rVV10": 0.31, "optB88-vdW": 0.28, "RPBE": 0.35}}, "rise_of_the_top_from_the_clean_face_eV": {"rev-vdW-DF2": 0.37, "r²SCAN+rVV10": 0.62, "optB88-vdW": 0.27, "RPBE": 0.12, "range": "0.50 eV, 145% of their mean size (0.35 eV without RPBE)", "signs": "agree"}, "rates": {"about": "By transition-state theory, at kT/h over the highest in free energy of the top and the two sides, with no tunnelling, diffusion or count of equivalent paths. Where two fragments meet, a constant is per site, and is to be multiplied by both coverages. The adsorbate's atoms vibrate harmonically on a rigid slab, with imaginary modes and those under 50 cm⁻¹ raised to that, which understates the entropy of what is loosely bound. They leave out the layer's own vibrations and the entropy of its arrangements.", "°C": [200, 300, 400], "forward": {"rev-vdW-DF2_zero_point_change_to_the_top_eV": -0.24, "rev-vdW-DF2_prefactor_over_the_top_at_300_°C_per_s": "2.1e+12", "log10_rate_constant_per_s": {"rev-vdW-DF2": [-2.5, 0.1, 2.0], "r²SCAN+rVV10": [-3.5, -0.7, 1.3], "optB88-vdW": [-2.5, 0.1, 2.0], "RPBE": [-5.8, -2.6, -0.3], "range": [3.3, 2.7, 2.3], "range_without_RPBE": [1.0, 0.8, 0.7]}}, "backward": {"rev-vdW-DF2_zero_point_change_to_the_top_eV": -0.09, "rev-vdW-DF2_prefactor_over_the_top_at_300_°C_per_s": "1.4e+13", "log10_rate_constant_per_s": {"rev-vdW-DF2": [2.1, 4.1, 5.5], "r²SCAN+rVV10": [0.6, 2.8, 4.4], "optB88-vdW": [1.9, 3.9, 5.3], "RPBE": [3.3, 5.1, 6.3], "range": [2.7, 2.3, 1.9], "range_without_RPBE": [1.5, 1.3, 1.1]}}}, "in_rev-vdW-DF2": {"apart": {"(Cp)*": "C to 1 Al (×5)", "cyclo[CCHCHCHCH]*": "C to 2 Al; C to 1 Al", "H*": "H to 2 Al"}, "along_the_path": {"before": {"eV_against_the_top_on_the_structures_mesh": -1.52, "parting_C5–H6_Å": 1.09, "bonded": "C to 1 Al"}, "top": {"eV_against_the_top_on_the_structures_mesh": 0.0, "parting_C5–H6_Å": 1.61, "bonded": "C to 2 Al; H to 1 Al; C to 1 Al"}, "after": {"eV_against_the_top_on_the_structures_mesh": -0.81, "parting_C5–H6_Å": 2.65, "bonded": "C to 1 Al; C to 2 Al; H to 2 Al"}}, "at_the_top": {"bonds_to_the_slab_Å": {"C5–Al(l)": [2.01, 2.53], "H6–Al(l)": [1.82], "C7–Al(l)": [2.11]}, "own_bonds_Å": {"C1–C3": 1.41, "C3–C5": 1.42, "C5–C7": 1.49, "C1–C9": 1.39, "C7–C9": 1.44}, "bader_charge_e": "not given, as its basins were doubtful", "work_function_eV": {"the_layer_alone": 4.4, "with_it": 4.23}, "wavenumbers_cm-1": "1034i 56 80 143 181 200 331 559 574 672 717 735 795 813 825 855 891 977 1019 1057 1091 1155 1237 1305 1386 1436 3021 3074 3111 3129", "structure_Å": "C1 0.00 0.00 6.07; H2 -0.24 0.56 6.97; C3 -0.75 0.02 4.87; H4 -1.66 0.60 4.72; C5 -0.16 -0.83 3.90; H6 -1.14 -1.98 3.35; C7 1.06 -1.38 4.57; H8 1.41 -2.40 4.36; C9 1.09 -0.85 5.90; H10 1.82 -1.12 6.67; Al(l) 2.19 -0.41 3.07; Al(l) -0.40 -0.56 1.92; Al(l) -1.91 -2.92 2.00"}}, "notes_on_the_results": {"doubts": ["(Cp)* moves an atom of the slab or the layer by 1.09 Å, so it doesn't simply lie on the face as that was cut."]}, "run_times": ["a search for a fragment's layers with the learned potential PET-MAD (84 atoms): 852 s on 16 vCPUs (AMD EPYC).", "anneals by molecular dynamics, and relaxations with a learned potential, and not DFT (76 atoms): 113 s on one shared H100.", "relaxations with a learned potential, and not DFT (76 atoms): 1 s on one shared H100.", "rev-vdW-DF2 relaxation of a slab in our DFT code, 5 runs (76 atoms): 21 to 80 s each on 16 vCPUs (AMD EPYC, Intel Xeon).", "rev-vdW-DF2 single point on a slab in our DFT code, with a search for lower electronic states, 4 runs (76 to 86 atoms): 25 to 753 s each on 16 vCPUs (AMD EPYC, Intel Xeon).", "a search for a fragment's poses with the learned potential PET-MAD (86 atoms): 1,102 s on 16 vCPUs (Intel Xeon).", "a search for a step's saddles with the learned potential PET-MAD (86 atoms): 1,546 s on 16 vCPUs (Intel Xeon).", "rev-vdW-DF2 search for a saddle and its ends in our DFT code, with the learned potential PET-MAD choosing the steps (86 atoms): 745 s on 16 vCPUs (AMD EPYC).", "r²SCAN+rVV10 single point on a slab in our DFT code, with a search for lower electronic states, 2 runs (76 to 86 atoms): 127 to 167 s each on 16 vCPUs (Intel Xeon).", "optB88-vdW single point on a slab in our DFT code, with a search for lower electronic states, 2 runs (76 to 86 atoms): 31 to 77 s each on 16 vCPUs (AMD EPYC, Intel Xeon).", "RPBE single point on a slab in our DFT code, with a search for lower electronic states, 2 runs (76 to 86 atoms): 27 to 41 s each on 16 vCPUs (AMD EPYC, Intel Xeon).", "rev-vdW-DF2 force constants of an adsorbate by finite differences in our DFT code, 2 runs (86 atoms): 509 to 762 s each on 16 vCPUs (Intel Xeon)."]}